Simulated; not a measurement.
{"material": "amorphous SiO₂/largely crystalline HfO₂ with an oxide layer of 75% Al and 25% Li", "family": "dipole layers between amorphous silica and largely crystalline hafnia", "design": {"dopant": "Al", "codopant": "Li", "share": 25}, "added_cations_1e14_per_cm2": {"Al": 5.44, "Li": 1.81}, "method": "Learned potentials made this structure. NEP89 quenched the two films, and PET-MAD relaxed them, and then, with every mass set to 25 u, melted the middle of the stack at 5000 K, held it at 3200 K for 4.5 ps, cooled it to 1400 K in 9 ps and then to 100 K, and relaxed it. r²SCAN at 500 eV (PAW, Γ point, dipole correction) then relaxed it for up to 12 steps, towards 0.12 eV/Å. Atoms tagged 0 stayed where the potentials put them, and those tagged 2 moved as one body. The undoped stacks' and crystalline oxides' values were calculated beforehand in the DFT code, with the same PAW files. A threshold shift is the vacuum step of a blank, which is the same stack with a layer of HfO₂, less this stack's.", "check_against_measurements": "This method missed its check: for six elements, differences between mean shifts were 0.32 V off, where 0.25 was allowed and predicting no change gives 0.44. That supports a large change's direction, and not its size. The other quantities are unchecked. Measured with Al alone, in other stacks: +40 mV for each 10¹⁴/cm² (Suarez-Segovia et al., IEEE Electron Device Letters), and +0.12 V for 0.56 nm of its oxide (Zheng et al., IEEE Transactions on Electron Devices, 2022). No measured shift was compared for Li.", "limits": "There is no silicon channel, gate metal or fixed charge, and the layer was put at the interface by hand. The potentials have no explicit long-range electrostatics. PET-MAD's energies favour large dipoles more than r²SCAN's do, so it probably exaggerates differences between layers. The slab's free faces can set its gap. The melt's height is fixed by an assumed volume for each oxide, which the added thickness mostly repeats.", "note": "This is one small glass. Its step scatters from glass to glass by 0.6 to 1.2 V, depending on the layer, so only the mean of many is a prediction. A state's shares are as the DFT code divides it among the atoms, and another division would give other shares.", "zero_of_the_shifts": "The blank only adds HfO₂ to HfO₂, which should shift nothing, yet its vacuum step lies 0.26 ± 0.05 V from that of the stack with no layer, for an unknown cause. So the zero of these shifts is unsure by about that much, and those from the blank were mostly more negative than the measured ones.", "threshold_shift_of_all_cells_V": {"mean": -0.305, "standard_error": 0.081, "cells": 128, "mean_from_the_stack_with_no_layer": -0.041}, "r2SCAN": {"vacuum_step_hafnia_less_silica_eV": -0.483, "slab_gap_eV": 4.364, "highest_filled_state_shares": {"Si": 0.0, "O": 0.95, "Hf": 0.05, "Al": 0.0, "Li": 0.0}, "lowest_empty_state_shares": {"Si": 0.07, "O": 0.49, "Hf": 0.42, "Al": 0.02, "Li": 0.01}, "threshold_shift_V": -0.764, "largest_force_left_eV_per_angstrom": 0.209, "dopants": {"Al": {"effective_coordination_number": 4.27, "oxygen_bond_angstrom": 1.784, "share_of_its_oxygens_on_Si": 0.33, "share_of_its_oxygens_on_Hf": 0.62}, "Li": {"effective_coordination_number": 3.19, "oxygen_bond_angstrom": 2.03, "share_of_its_oxygens_on_Si": 1.0, "share_of_its_oxygens_on_Hf": 0.14}}, "Si_O_Si_bridges": 41, "oxygens_on_one_Si": 14, "O_O_bonds": 0}, "structure_from_the_learned_potentials": {"cell_angstrom": [10.5, 10.5, 28.0], "elements": "Si O O O O O O Si O Si O O Si O Si Si O O O O O O O Si O Si Si Si O Si O O Si O Si O O O Si Si O O O O O O Si Si O O O O O O Si Si O O O O O Si Si O O O O Si O Si O Si Hf O O Hf O O Hf Hf Hf O O Hf O O Hf O O O O O O Hf Hf O O Hf O O O O O O O O Hf O O Hf O O Hf Hf O O Hf O O O O O O Hf O Hf O O O Hf O O O Hf Hf Hf Hf O O O O O Hf Hf O O Al Al Li Al O O O O Li O Al Al O O Al O", "tags": "111010101010111010011001010101100011111010010110000111001101001101000001211112221112221121212212111211121112221221221211222121111212212121212222111111111111111111", "positions_angstrom": [[4.094, 1.83, 13.346], [9.752, 8.269, 11.947], [0.075, 5.601, 9.456], [4.388, 4.452, 6.004], [2.809, 7.47, 11.116], [7.135, 4.186, 5.937], [1.587, 9.746, 11.458], [8.097, 5.47, 6.312], [8.931, 3.715, 15.531], [2.338, 1.19, 5.748], [9.429, 3.735, 10.2], [5.652, 2.505, 7.381], [5.198, 6.19, 8.897], [8.155, 5.982, 10.561], [6.98, 8.307, 13.886], [0.326, 8.301, 8.373], [7.441, 8.533, 10.628], [5.387, 7.601, 7.981], [7.51, 8.94, 6.915], [8.974, 0.153, 11.072], [3.73, 5.538, 12.378], [2.685, 3.723, 7.716], [7.8, 0.941, 7.505], [0.583, 4.189, 10.065], [9.202, 10.196, 5.359], [9.12, 2.147, 14.958], [0.176, 9.542, 5.691], [3.396, 4.808, 13.851], [9.549, 5.746, 5.611], [4.433, 0.929, 10.329], [2.28, 8.053, 16.709], [5.148, 8.707, 5.72], [6.307, 1.23, 8.153], [0.181, 9.492, 7.305], [2.537, 8.963, 10.461], [5.189, 0.996, 14.15], [9.596, 8.503, 9.355], [3.704, 5.719, 9.422], [8.988, 5.206, 9.443], [5.132, 10.328, 5.976], [4.432, 1.62, 11.761], [1.743, 5.409, 5.776], [5.978, 4.854, 8.218], [1.829, 4.719, 10.953], [0.517, 6.892, 7.583], [3.444, 1.816, 9.395], [3.028, 5.872, 10.93], [0.481, 6.482, 6.009], [0.49, 7.967, 5.223], [2.345, 2.781, 5.29], [3.814, 0.568, 5.43], [5.737, 6.557, 10.371], [1.77, 8.617, 9.074], [3.91, 9.869, 10.278], [2.765, 4.144, 6.146], [6.256, 7.944, 6.651], [5.43, 8.565, 14.391], [6.733, 7.116, 12.708], [8.501, 5.274, 7.888], [5.983, 1.173, 9.734], [6.557, 0.323, 5.313], [7.849, 10.387, 6.244], [7.06, 7.056, 11.118], [8.428, 1.95, 13.526], [1.267, 0.123, 5.118], [0.987, 2.752, 9.381], [5.297, 0.058, 7.602], [2.272, 2.344, 8.461], [1.971, 1.234, 7.332], [5.749, 4.013, 6.827], [7.004, 6.656, 6.032], [8.979, 9.039, 10.761], [10.02, 2.212, 22.446], [2.078, 0.324, 19.21], [7.507, 5.8, 17.294], [0.809, 5.856, 18.806], [10.022, 7.406, 18.548], [3.623, 3.961, 22.873], [2.18, 7.46, 21.351], [4.771, 5.709, 22.439], [1.36, 0.511, 14.839], [3.936, 2.353, 17.82], [1.542, 2.996, 17.014], [10.019, 5.711, 22.455], [6.02, 5.71, 20.854], [6.062, 0.459, 22.82], [8.179, 3.823, 17.442], [9.991, 0.055, 18.753], [8.871, 7.462, 22.882], [5.28, 10.106, 16.844], [8.874, 0.468, 22.881], [9.279, 2.292, 18.215], [8.872, 3.96, 22.876], [4.769, 9.207, 22.445], [0.783, 9.083, 18.4], [0.77, 9.205, 20.87], [3.221, 10.373, 15.55], [8.748, 7.537, 16.798], [1.913, 3.947, 19.285], [0.814, 3.963, 22.819], [2.012, 7.476, 19.232], [1.862, 4.677, 14.309], [7.265, 0.585, 19.084], [3.298, 9.208, 21.057], [5.063, 7.543, 17.862], [6.958, 3.982, 19.218], [3.422, 0.427, 17.525], [8.55, 2.212, 21.057], [0.814, 0.461, 22.819], [7.436, 7.462, 21.348], [6.719, 2.508, 17.132], [3.622, 7.459, 22.872], [10.021, 9.211, 22.456], [0.53, 4.343, 15.795], [8.549, 9.214, 21.07], [3.294, 5.71, 21.056], [3.667, 6.641, 16.735], [0.777, 2.21, 20.864], [4.399, 5.011, 17.935], [7.848, 9.266, 17.441], [0.768, 5.714, 20.868], [3.301, 2.208, 21.063], [6.063, 3.966, 22.82], [5.798, 2.062, 18.776], [3.623, 0.458, 22.876], [6.139, 9.271, 18.58], [10.054, 4.733, 17.726], [4.755, 0.272, 19.105], [1.345, 0.476, 16.987], [7.437, 0.462, 21.353], [7.132, 7.526, 19.303], [8.548, 5.713, 21.066], [6.062, 7.456, 22.815], [6.097, 5.895, 18.741], [7.434, 3.963, 21.348], [0.679, 1.858, 18.567], [4.769, 2.21, 22.452], [7.551, 9.655, 13.283], [6.023, 2.216, 20.869], [4.187, 3.412, 13.773], [0.813, 7.462, 22.829], [6.023, 9.206, 20.862], [2.185, 3.959, 21.347], [2.186, 0.458, 21.349], [10.324, 0.034, 13.505], [0.27, 2.308, 14.889], [8.693, 0.37, 12.88], [0.553, 9.136, 12.704], [9.521, 1.721, 10.181], [4.919, 10.098, 15.108], [2.076, 5.402, 17.123], [10.319, 8.881, 16.512], [2.55, 1.395, 13.57], [8.763, 0.991, 16.015], [4.726, 7.052, 13.379], [10.437, 6.405, 15.678], [0.916, 7.868, 15.563], [8.577, 0.494, 17.72], [4.075, 5.909, 14.895], [1.427, 8.714, 14.149], [2.942, 3.873, 17.817], [7.866, 7.664, 15.047]]}, "structure_after_r2SCAN": {"cell_angstrom": [10.5, 10.5, 28.0], "elements": "Si O O O O O O Si O Si O O Si O Si Si O O O O O O O Si O Si Si Si O Si O O Si O Si O O O Si Si O O O O O O Si Si O O O O O O Si Si O O O O O Si Si O O O O Si O Si O Si Hf O O Hf O O Hf Hf Hf O O Hf O O Hf O O O O O O Hf Hf O O Hf O O O O O O O O Hf O O Hf O O Hf Hf O O Hf O O O O O O Hf O Hf O O O Hf O O O Hf Hf Hf Hf O O O O O Hf Hf O O Al Al Li Al O O O O Li O Al Al O O Al O", "tags": "111010101010111010011001010101100011111010010110000111001101001101000001211112221112221121212212111211121112221221221211222121111212212121212222111111111111111111", "positions_angstrom": [[4.266, 1.751, 13.339], [9.864, 8.134, 11.887], [0.112, 5.505, 9.377], [4.388, 4.452, 6.004], [2.878, 7.44, 11.099], [7.135, 4.186, 5.937], [1.688, 9.692, 11.506], [8.097, 5.47, 6.312], [9.06, 3.483, 15.416], [2.338, 1.19, 5.748], [9.432, 3.731, 10.295], [5.652, 2.505, 7.381], [5.2, 6.185, 8.893], [8.186, 5.958, 10.517], [7.06, 8.015, 13.943], [0.326, 8.301, 8.373], [7.476, 8.483, 10.697], [5.387, 7.601, 7.981], [7.51, 8.94, 6.915], [9.016, 0.032, 11.2], [3.795, 5.464, 12.337], [2.685, 3.723, 7.716], [7.8, 0.941, 7.505], [0.593, 4.136, 10.096], [9.202, 10.196, 5.359], [9.28, 1.938, 14.853], [0.176, 9.542, 5.691], [3.53, 4.688, 13.797], [9.549, 5.746, 5.611], [4.455, 0.909, 10.299], [2.397, 7.874, 16.688], [5.148, 8.707, 5.72], [6.307, 1.23, 8.153], [0.181, 9.492, 7.305], [2.588, 8.937, 10.447], [5.37, 0.877, 14.095], [9.571, 8.46, 9.326], [3.717, 5.687, 9.412], [9.022, 5.162, 9.429], [5.132, 10.328, 5.976], [4.514, 1.569, 11.74], [1.743, 5.409, 5.776], [5.978, 4.854, 8.218], [1.813, 4.726, 10.989], [0.517, 6.892, 7.583], [3.469, 1.816, 9.383], [3.048, 5.831, 10.92], [0.481, 6.482, 6.009], [0.49, 7.967, 5.223], [2.345, 2.781, 5.29], [3.814, 0.568, 5.43], [5.757, 6.545, 10.356], [1.761, 8.604, 9.092], [3.949, 9.847, 10.225], [2.765, 4.144, 6.146], [6.256, 7.944, 6.651], [5.513, 8.377, 14.366], [6.802, 6.925, 12.699], [8.501, 5.274, 7.888], [6.015, 1.172, 9.732], [6.557, 0.323, 5.313], [7.849, 10.387, 6.244], [7.087, 6.989, 11.116], [8.645, 1.72, 13.378], [1.267, 0.123, 5.118], [1.026, 2.751, 9.397], [5.297, 0.058, 7.602], [2.272, 2.344, 8.461], [1.971, 1.234, 7.332], [5.749, 4.013, 6.827], [7.004, 6.656, 6.032], [9.03, 8.96, 10.773], [10.236, 1.874, 22.337], [2.263, -0.007, 19.103], [7.668, 5.468, 17.215], [0.987, 5.529, 18.722], [10.219, 7.096, 18.5], [3.838, 3.622, 22.764], [2.396, 7.121, 21.242], [4.987, 5.371, 22.33], [1.564, 0.343, 14.803], [4.113, 2.046, 17.745], [1.752, 2.742, 16.869], [10.234, 5.373, 22.346], [6.236, 5.372, 20.745], [6.278, 0.12, 22.711], [8.34, 3.517, 17.346], [10.192, -0.231, 18.648], [9.087, 7.124, 22.772], [5.495, 9.881, 16.764], [9.09, 0.13, 22.772], [9.484, 1.982, 18.059], [9.088, 3.622, 22.767], [4.985, 8.868, 22.336], [0.96, 8.762, 18.342], [0.986, 8.866, 20.76], [3.414, 10.153, 15.46], [8.901, 7.228, 16.783], [2.115, 3.615, 19.167], [1.029, 3.624, 22.71], [2.248, 7.109, 19.115], [1.999, 4.457, 14.212], [7.468, 0.291, 18.972], [3.514, 8.87, 20.948], [5.218, 7.278, 17.84], [7.135, 3.656, 19.11], [3.612, 0.116, 17.46], [8.765, 1.874, 20.948], [1.03, 0.123, 22.71], [7.651, 7.123, 21.239], [6.897, 2.194, 17.02], [3.838, 7.121, 22.763], [10.237, 8.872, 22.348], [0.697, 4.095, 15.707], [8.764, 8.875, 20.961], [3.51, 5.371, 20.947], [3.776, 6.436, 16.735], [0.993, 1.872, 20.755], [4.555, 4.742, 17.817], [8.039, 8.993, 17.35], [0.984, 5.376, 20.759], [3.517, 1.87, 20.954], [6.279, 3.628, 22.711], [5.992, 1.742, 18.672], [3.839, 0.119, 22.767], [6.335, 8.972, 18.493], [10.218, 4.421, 17.654], [4.938, -0.051, 19.036], [1.523, 0.262, 16.889], [7.652, 0.124, 21.244], [7.358, 7.203, 19.169], [8.763, 5.374, 20.958], [6.278, 7.118, 22.706], [6.27, 5.591, 18.644], [7.649, 3.624, 21.239], [0.877, 1.574, 18.465], [4.985, 1.871, 22.343], [7.705, 9.378, 13.458], [6.239, 1.878, 20.76], [4.409, 3.34, 13.736], [1.028, 7.123, 22.72], [6.239, 8.867, 20.754], [2.4, 3.621, 21.238], [2.402, 0.12, 21.24], [10.498, -0.27, 13.597], [0.421, 2.105, 14.789], [8.863, 0.028, 13.011], [0.713, 8.887, 12.683], [8.85, 2.042, 11.28], [5.119, 9.955, 15.036], [2.226, 5.14, 17.024], [10.452, 8.606, 16.451], [2.729, 1.337, 13.604], [8.915, 0.74, 15.859], [4.611, 7.054, 13.35], [10.58, 6.153, 15.644], [1.054, 7.618, 15.501], [8.781, 0.204, 17.594], [4.138, 5.802, 14.862], [1.627, 8.329, 14.045], [3.137, 3.579, 17.691], [7.897, 7.281, 15.08]]}, "run_times": ["melt and quench of 2 cells with the learned potential PET-MAD, 64 runs (162 atoms): 2,732 to 5,122 s each on 4 vCPUs (AMD EPYC, Intel Xeon).", "r²SCAN relaxation, 128 runs (162 atoms): 128 to 1,038 s each on 16 vCPUs (AMD EPYC, Intel Xeon).", "HSE06 single point, 4 runs (162 atoms): 562 to 957 s each on 16 vCPUs (AMD EPYC, Intel Xeon)."]}